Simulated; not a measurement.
{"formula": "SrAu4Ga", "space_group": "Cmcm", "property": "orbital make-up of the electronic states", "method": {"name": "r²SCAN, with Löwdin's projections of the states", "program": "our DFT code", "known_error": "In our tests on 61 crystals, our DFT code and VASP agreed within 0.05 eV on a centre and 1 point on a share nine times in ten, but another choice of orbitals often changes a share by 10 to 60% of itself, and typically moves a centre by 0.1 eV, or by 0.3 for an early metal's d and 0.7 for a metal's p."}, "notes": ["Our DFT code projects the states on free atoms' orbitals, made orthogonal by Löwdin's method, and our own script averages over energy, so counts and shares are approximate.", "A shell's centre is the mean energy of the middle 80% of its filled states, over all its element's atoms, and its marks are the means around their 10% and 90% points. Its count includes its share of the bonds, so a formally empty shell has one too.", "Energies are from the Fermi level, and states are counted down to −12 eV, or −17 for Ga 4s and Ga 4p. A shell may have gaps between its marks, so its centre is a mean and needn't be a level. Weight in a distant band can pull a mark far out, and the centre too.", "Densities of states are of both spins, and are converged to about 5%, except beside narrow peaks and in dips. Those at the Fermi level are averaged over about 0.1 eV, so beside a steep edge they take in its tail.", "The rest of the states lies in shells that aren't named, such as most elements' outer s, or in no orbital, as between the atoms. Most metals' empty p shells aren't projected on, so their neighbours' counts and shares take in part of that weight.", "The empty d shell of Sr is projected on for the shares, and not for the counts.", "The d shell of Sr is wide enough to take in part of the neighbours' states, so its weight at the Fermi level can be too high.", "These states are calculated without spin–orbit coupling, which would split Au 5d."], "structure": {"cell": {"a": 4.356, "b": 16.563, "c": 6.873}, "sites": [["Sr", "4c", 0, 0.3892, 0.25], ["Au", "4a", 0, 0, 0], ["Au", "4c", 0, 0.5765, 0.25], ["Au", "8f", 0, 0.1728, 0.0493], ["Ga", "4c", 0, 0.7361, 0.25]], "relaxed_in": "r²SCAN", "starting_structure": "a calculated one from the Alexandria database"}, "values": {"filled_shells": {"Au 5d": {"electrons_per_atom": 9.7, "centre_eV": -4.45, "lower_mark_eV": -5.9, "upper_mark_eV": -3.0}, "Ga 4s": {"electrons_per_atom": 1.5, "centre_eV": -6.59, "lower_mark_eV": -9.2, "upper_mark_eV": -1.3}, "Ga 4p": {"electrons_per_atom": 2.5, "centre_eV": -3.56, "lower_mark_eV": -6.7, "upper_mark_eV": -0.4}}, "states_at_the_fermi_level_per_eV_per_atom": 0.31, "mean_states_per_eV_per_atom_in_ranges_from_the_fermi_level": {"−1.5 to 0 eV": 0.35, "−0.3 to 0 eV": 0.35, "0 to 0.3 eV": 0.29, "0 to 1.5 eV": 0.36}, "shares_at_the_fermi_level_percent": {"Ga 4p": 27, "Sr 4d": 17, "Au 5d": 17, "Ga 4s": 5, "the rest": 34}, "states_at_the_fermi_level_per_eV_per_atom_of_its_element": {"Sr 4d": 0.32, "Au 5d": 0.078, "Ga 4s": 0.1, "Ga 4p": 0.5}}, "ground_state": {"method": "r²SCAN", "program": "our DFT code", "energy_above_hull_meV_per_atom": 93, "magnetic_order": "none"}, "notes_on_the_results": {"notes": ["Within 1.5 eV of the Fermi level the density of states, per eV and atom and averaged over about 0.1 eV, is highest (0.44) at +1.45 eV. Within 1.5 eV of the Fermi level it is lowest (0.25) at the lower end of that range."]}, "run_times": {"this_property": ["Our DFT code, r²SCAN single point with density of states, 2 runs (12 atoms, 405 k-points, 2,560-point k-mesh for the density of states): 2.0 to 2.1 min each on 16 vCPUs (Intel Xeon).", "Of these, the runs added for the analysis of the shells (methods run: r²SCAN) used 34 vCPU-minutes.", "Of these, the runs added for the analysis of the Fermi level (methods run: r²SCAN) used 32 vCPU-minutes.", "A calculation may also rest on runs that weren't added for it."]}}